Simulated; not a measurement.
{"formula": "Y4Pd2InGe4", "space_group": "C2/m", "property": "electric field gradients and quadrupole couplings", "method": {"name": "r²SCAN", "program": "our DFT code", "known_error": "In our tests on 74 crystals, 83 quadrupole couplings of various elements lay typically 10% from the measured ones, and within 25% four times in five, though small ones can be far off."}, "notes": ["The gradients are for atoms at rest. Vzz is the tensor's principal value of largest size. A coupling is the size of eQVzz/h, for the isotope's tabulated quadrupole moment Q (Stone, IAEA, INDC(NDS)-0833, 2021). A site's number counts its element's sites in the structure's order.", "Spin–orbit coupling is left out, which can move the gradients at and beside In. In our tests it moved some heavy elements' by next to nothing, and Bi's in Bi₂Se₃ by over half.", "The gradient at Pd is what is left of large parts that cancel. In our repeats of gradients over 0.3 × 10²¹ V/m² that passed our other checks, our DFT code's and VASP's sizes differed by over a quarter at 3 of 36 sites of Pd and 12 of 55 of Pt."], "caution": "Some of these results are doubtful; see the notes after them.", "values": {"sites": {"Y1": {"Vzz_1e21_V_per_m2": -4.31, "asymmetry": 0.95}, "Y2": {"Vzz_1e21_V_per_m2": 4.3, "asymmetry": 0.69}, "Pd": {"Vzz_1e21_V_per_m2": 1.7, "asymmetry": 0.25, "isotope": "105Pd", "quadrupole_coupling_size_MHz": 27.2, "highest_NQR_line_MHz": 8.05}, "In": {"Vzz_1e21_V_per_m2": -6.71, "asymmetry": 0.49, "Vzz_axis": "along b", "isotope": "115In", "quadrupole_coupling_size_MHz": 125, "highest_NQR_line_MHz": 20.5}, "Ge1": {"Vzz_1e21_V_per_m2": -8.91, "asymmetry": 0.51, "isotope": "73Ge", "quadrupole_coupling_size_MHz": 42.2, "highest_NQR_line_MHz": 6.89}, "Ge2": {"Vzz_1e21_V_per_m2": 10.4, "asymmetry": 0.25, "isotope": "73Ge", "quadrupole_coupling_size_MHz": 49.4, "highest_NQR_line_MHz": 8.19}}}, "structure": {"cell": {"a": 15.818, "b": 4.249, "c": 7.153, "beta": 107.78}, "sites": [["Y", "4i", 0.3444, 0, 0.0763], ["Y", "4i", 0.4128, 0, 0.6197], ["Pd", "4i", 0.2191, 0, 0.6301], ["In", "2a", 0, 0, 0], ["Ge", "4i", 0.0621, 0, 0.6577], ["Ge", "4i", 0.1921, 0, 0.2386]], "relaxed_in": "r²SCAN", "starting_structure": "a calculated one, made by putting other elements into a structure from the Materials Project or the Crystallography Open Database and relaxing it with the learned potential PET-OMat"}, "ground_state": {"method": "r²SCAN", "program": "our DFT code", "energy_above_hull_meV_per_atom": 0, "magnetic_order": "none"}, "notes_on_the_results": {"notes": ["By Löwdin's projections, In's p orbital along the axis of Vzz holds 0.89 electrons, and the two across it 0.66 each on average. These counts move charge from anions to cations, so they compare only between sites with like neighbours, and to about 0.03 electron. In our tests such counts followed large changes of a gradient, but not always those of about 10%.", "At Y1, Y2, Pd, Ge1 and Ge2, a coarser mesh of k-points may change the gradient by up to a quarter, or by 0.04 × 10²¹ V/m² where it is small.", "Where the asymmetry is near 1, Vzz's sign and axis say little."]}, "run_times": {"this_property": ["Our DFT code, r²SCAN single point with electric field gradients, 2 runs (11 atoms): 14 s (432 k-points) and 30 s (960 k-points) on 16 vCPUs.", "Our DFT code, r²SCAN single point (11 atoms, 432 k-points): 20 s on 16 vCPUs (AMD EPYC).", "Together these used 17 vCPU-minutes."]}}